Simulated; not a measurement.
{"property": "XPS core-level shifts at a defect", "host": "wurtzite GaN", "formula": "GaN", "space_group": "P6_3mc", "defect": "F on a site of N next to Ge on a site of Ga", "symbol": "F_N–Ge_Ga(+1)", "charge": 1, "series": ["Core-level shifts of Ge in wurtzite GaN", "Core-level shifts of F in wurtzite GaN", "Core-level shifts of the host's atoms around a guest on a site of N next to Ge on a site of Ga in wurtzite GaN"], "method": "Every value is calculated by DFT, and not measured, in the plane-wave PAW program VASP 6.6.1. The cell has 156 sites, on a lattice from r²SCAN in our DFT code, with one mean-value k-point, a cutoff of 410 eV, a finer grid for the density than usual and the PAW files F, Ga_d_GW, Ge_d_GW and N. The start is the lowest state of this charge in an earlier search of many sites, shapes and spins, in r²SCAN and HSE06. Its relaxation is in the meta-GGA r²SCAN, as a closed shell. That state's bonds, charges and core levels are used to choose at most three atoms, within 5.5 Å of the defect. On that structure, r²SCAN, the screened hybrid HSE06 and the GGA PBEsol give each one's binding energy as the difference of two total energies (ΔSCF), without and with a whole core hole. Its electron leaves the cell, the valence electrons relax, and the atoms and the other core electrons are held. The hole has no spin, and there is no spin–orbit coupling. Such an energy holds a constant of the PAW file, so only its shift is given, from a reference in the same supercell. Our own code aligns each cell with the perfect one by its far atoms' core levels, and takes out the potential of a charged defect's images, as Kumagai and Oba's point charges (Phys. Rev. B 89, 195205) in the crystal's calculated static permittivity. Bader charges are from critic2, with the smooth valence density summed in the whole density's basins, so they can differ from all-electron ones. The warm-ups start from neutral atoms' density, which in a charged cell draws a harmless warning from VASP's mixer (BRMIX).", "definitions": "A positive shift is to a higher binding energy. It's that between two peaks of one sample, with one Fermi level, in the limit of few defects. A defect that moves the Fermi level also moves all the peaks together, which isn't counted. A charged defect's own potential is counted, with no screening by free carriers or by a nearby defect of the other sign. The initial-state part is from the Kohn–Sham core level in the ground state, and the screening part is the rest, which is negative where the electrons screen the hole better than at the reference. The final state is the one that an SCF with a closed shell reached, and there are no satellites, widths or intensities. Few atoms lie beside a dilute defect, so a shift doesn't show that its peak could be seen. A small v is a vacancy.", "lab_check": "This method missed its lab check, whose mark was a mean miss of 25%. On 36 shifts of a host's atom with one or two known bonds changed, r²SCAN's mean miss was 0.63 eV, or 56% of the measured shifts' mean size (59% in HSE06 and 52% in PBEsol). Of the 34 that were measured at 0.3 eV or more, it gave 33 the right sign and 1 almost no shift, but it gave the smaller shift of Si–H in silicon the wrong sign. All are lines of O, C, Si, Ge or As, so no metal's line was checked, and none was measured at a lone defect in a bulk crystal. They are of the same bond at a surface, at an interface or in a film, where its strain, screening and charge differ. Our shift was too large in 13 of the 14 where our defect was charged (mostly O–H), and too small in 15 of the 22 where it was neutral. On 6 shifts between two forms of a guest, mostly in heavily doped or implanted samples, r²SCAN's mean miss was 2.55 eV (89%), with every sign right. Most of that miss is from two shifts in SiO₂ between forms of opposite charge, which it made about 2.5 times too large.", "known_error": "In our tests in r²SCAN, a cell about twice as large moved 35 shifts at 16 charged defects by a mean 0.02 eV (1.5% of their mean size) and at most 0.08, and 12 shifts at 6 neutral ones by a mean 0.04 eV (6%) and at most 0.15, at a deep defect in silicon. A cutoff of 600 eV with harder PAW files for the light elements moved 20 shifts by a mean 0.01 eV (0.7%). Like atoms' core levels in the perfect cells differ by up to 0.04 eV, and mostly by under 0.01, so a shift of under 0.1 eV means little. Searching 61 defects again, with three times the random moves, found a lower state at 7 of their 183 stable charges (4%).", "lines": [{"line": "Ge 2p", "atom": "Ge1", "which": "the defect's own Ge", "neighbours_in_r²SCAN": "3 N at 1.97 to 1.98 Å", "Bader_charge_in_r²SCAN_e": 1.1, "against": "the line of Ge_Ga(+1) in the same crystal", "shift_eV": {"r²SCAN": -1.44, "HSE06": -1.45, "PBEsol": -1.34}, "agreement_between_methods": "The three methods agree on the sign. They span 0.11 eV, or 8% of their mean size.", "parts_in_r²SCAN_eV": {"initial_state": -1.2, "screening": -0.24}, "alignment_and_images_included_in_r²SCAN_eV": -0.01, "reference_sites_in_r²SCAN": [{"neighbours": "4 N at 1.88 to 1.89 Å", "Bader_charge_e": 2.03}]}, {"line": "F 1s", "atom": "F2", "which": "the defect's own F", "neighbours_in_r²SCAN": "3 Ga at 2.01 to 2.05 Å and 2 N at 2.60 Å", "Bader_charge_in_r²SCAN_e": -0.84, "against": "the line of F_N(+2) in the same crystal", "shift_eV": {"r²SCAN": -1.12, "HSE06": -1.18, "PBEsol": -1.02}, "agreement_between_methods": "The three methods agree on the sign. They span 0.16 eV, or 14% of their mean size.", "parts_in_r²SCAN_eV": {"initial_state": -1.25, "screening": 0.13}, "alignment_and_images_included_in_r²SCAN_eV": -0.34, "reference_sites_in_r²SCAN": [{"neighbours": "4 Ga at 2.19 to 2.28 Å", "Bader_charge_e": -0.83}]}, {"line": "N 1s", "atom": "N5", "which": "the N whose bonds the defect changes most, or one of several such, which is on or near a site of its own, 2.0 Å from the nearest part of the defect", "neighbours_in_r²SCAN": "3 Ga at 1.94 to 1.97 Å and 1 Ge at 1.98 Å", "Bader_charge_in_r²SCAN_e": -1.6, "against": "the line of N in the perfect crystal", "shift_eV": {"r²SCAN": 0.35, "HSE06": 0.35, "PBEsol": 0.35}, "agreement_between_methods": "The three methods agree on the sign. They span 0.00 eV, or 0% of their mean size.", "parts_in_r²SCAN_eV": {"initial_state": 0.5, "screening": -0.15}, "alignment_and_images_included_in_r²SCAN_eV": 0.3, "reference_sites_in_r²SCAN": [{"neighbours": "4 Ga at 1.95 Å", "Bader_charge_e": -1.61}]}], "structure_in_r²SCAN": {"shape": "One Ge lies on a 4-fold site of Ga, with 3 N at 1.97 to 1.98 Å. One F lies 0.92 Å from a 4-fold site of N, with 3 Ga at 2.01 to 2.05 Å and 2 N at 2.60 Å. Those two atoms are 2.76 Å apart.", "largest_force_eV_per_Å": 0.03, "triplet_above_the_closed_shell_at_this_structure_and_k_point_eV": 2.47, "nearest_and_most_shifted_atoms": {"columns": "atom, x, y and z (Å from the defect's middle), Bader charge (e), and initial-state shift (eV; F 1s, Ga 2p, Ge 2p and N 1s) from its own site in the perfect crystal, or for one of the defect's own atoms from its reference", "rows": ["Ge1 -1.108 0.647 0.509 +1.10 -1.20", "F2 1.108 -0.646 -0.509 -0.84 -1.25", "N3 -1.267 0.732 2.473 -1.60 +0.41", "N4 -1.254 2.519 -0.097 -1.60 +0.48", "N5 -2.802 -0.171 -0.096 -1.60 +0.50", "Ga6 0.411 -0.238 -2.353 +1.65 +0.98", "Ga7 0.407 -2.249 0.550 +1.62 +1.04", "Ga8 2.143 0.765 0.550 +1.62 +1.02", "N9 2.014 -3.047 -0.122 -1.59 +0.34", "N10 3.643 -0.219 -0.122 -1.59 +0.34", "N11 0.385 -2.096 -2.755 -1.61 +0.44", "N12 2.007 0.712 -2.756 -1.61 +0.44", "Ga13 1.987 -2.997 -2.081 +1.63 +0.34", "Ga14 3.590 -0.221 -2.082 +1.63 +0.34", "Ga15 3.589 -2.071 0.510 +1.62 +0.35", "Ga16 0.349 -0.201 3.081 +1.62 +0.48", "N17 -1.206 0.696 -2.717 -1.60 +0.63", "N18 -1.212 -2.965 -0.147 -1.60 +0.60", "N19 1.966 2.526 -0.145 -1.60 +0.60", "N20 0.385 -2.048 2.450 -1.60 +0.62", "N21 1.966 0.691 2.452 -1.60 +0.61"]}, "references": {"F_N(+2)": "One F lies on a 4-fold site of N, with 4 Ga at 2.19 to 2.28 Å.", "Ge_Ga(+1)": "One Ge lies on a 4-fold site of Ga, with 4 N at 1.88 to 1.89 Å."}, "primitive_cell_Å": ["3.1839 0.0000 0.0000", "-1.5920 2.7574 0.0000", "0.0000 0.0000 5.1846"], "supercell_matrix": [[3, -1, 1], [-2, -3, 2], [1, -2, -2]], "nearest_image_Å": 12.6}, "run_times": ["r²SCAN relaxation in VASP, with core levels and a triplet's single point, 3 runs (156 atoms): 1,129 to 1,779 s each on 16 vCPUs (AMD EPYC).", "r²SCAN relaxation of the perfect cell in VASP, with core levels (156 atoms): 701 s on 16 vCPUs (AMD EPYC).", "r²SCAN single point in VASP, and its Bader charges in critic2, 4 runs (156 atoms): 605 to 809 s each on 16 vCPUs (AMD EPYC).", "r²SCAN single points without a core hole and with each, in VASP, from a semilocal warm-up, 4 runs (156 atoms): 970 to 2,067 s each on 16 vCPUs (AMD EPYC).", "HSE06 single point without a core hole, in VASP, from a semilocal warm-up, 4 runs (156 atoms): 2,560 to 3,532 s each on 16 vCPUs (AMD EPYC, Intel Xeon).", "HSE06 single point with a core hole, in VASP, from a semilocal warm-up, 6 runs (156 atoms): 1,786 to 3,754 s each on 16 vCPUs (AMD EPYC, Intel Xeon).", "PBEsol single points without a core hole and with each, in VASP, from a semilocal warm-up, 4 runs (156 atoms): 486 to 1,323 s each on 16 vCPUs (AMD EPYC).", "PBEsol single point without a core hole, in VASP, from a semilocal warm-up (156 atoms): 181 s on 16 vCPUs (Intel Xeon)."]}